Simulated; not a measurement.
{"formula": "Ag5BrCl5", "space_group": "C2/m", "property": "optical response and colour of a metal", "method": {"name": "r²SCAN", "program": "dft", "known_error": "In our tests on 21 metals, its reflectance near 633 nm missed the measured one by 4 percentage points in the median, but by 19 to 28 in copper, TiN and AuAl₂, and in an earlier test by 38 in VN."}, "notes": ["The spectrum is that of independent particles, without local fields or spin–orbit coupling. The free electrons' damping isn't calculated, but taken as 0.1 eV. The transitions between bands are smeared by 0.1 eV, and their lifetimes, which would smooth peaks and dips, are left out.", "A reflectance is a flat surface's at normal incidence, and the colour is that of its mirror reflection in daylight. They and ε are means over polarisations. The film is free-standing and has that mean ε, and the sunlight is AM1.5G. The sphere is far smaller than the wavelength, and a value for a range is a mean over photon energy. The dip is the lowest clear local minimum from 390 to 750 nm, and its place is only rough.", "r²SCAN puts the filled d bands of Ag too high, so any transitions from them begin too low, in a true metal by some tenths of an eV.", "The lowest plasmon is taken as the first energy at which ε₁ rises through zero with an ε₂ under 2, or under 5 if that zero is sharp. The strongest peak of energy loss can lie far higher."], "caution": "The crystal's structure or ground state is in some doubt; see the notes after the results.", "structure": {"cell": {"a": 12.112, "b": 5.395, "c": 7.861, "beta": 103.03}, "sites": [["Ag", "2a", 0, 0, 0], ["Ag", "4i", 0.3326, 0, 0.6501], ["Ag", "4i", 0.3335, 0, 0.1863], ["Br", "2b", 0, 0.5, 0], ["Cl", "2d", 0, 0.5, 0.5], ["Cl", "4i", 0.1624, 0, 0.3344], ["Cl", "4i", 0.1753, 0, 0.8367]], "relaxed_in": "r²SCAN", "starting_structure": "a calculated one from the Alexandria database"}, "values": {"unscreened_plasma_energy_of_free_electrons_eV": 1.95, "least_unscreened_plasma_energy_over_polarisations_eV": 0.28, "polarisation_of_plasmon_and_onset": "in the direction in which the crystal conducts best", "lowest_plasmon_eV": 1.61, "interband_onset_eV": null, "width_of_clear_window_above_plasmon_eV": 2.53, "reflectance_percent": {"450 nm": 10, "550 nm": 7, "633 nm": 5, "650 nm": 4}, "permittivity_at_633_nm": {"ε1": 2.5, "ε2": 0.13}, "dip_in_reflectance": {"wavelength_nm": 670, "reflectance_percent": 4}, "interband_ε2": {"0.5 eV": 8.5, "0.75 eV": 6.6, "1 eV": 1.9, "1.25 eV": 1.2, "1.5 eV": 0.32, "2 eV": 0.08, "3 eV": 0.03, "5 eV": 3.0}, "colour_CIELAB": {"L*": 32, "a*": -4, "b*": -9, "C*": 10}, "sunlight_absorbed_by_an_opaque_piece_percent": 72, "daylight_through_a_10_nm_film_percent": 97, "width_of_hyperbolic_range_eV": 1.35, "absorption_of_a_small_sphere_in_water_um2_per_um3": {"400 to 700 nm": 0.88, "700 to 1350 nm": 21}, "mean_interband_ε2_from_800_to_2500_nm": 3.2}, "ground_state": {"method": "r²SCAN", "program": "dft", "energy_above_hull_meV_per_atom": 9, "magnetic_order": "none"}, "notes_on_the_results": {"notes": ["The free electrons' plasma energy is 1.95 eV (3.1 along b, 1.3 at 28° from a and 0.3 at 41° from c). The plasmon is given for light polarised in the direction in which the crystal conducts best. With the transitions between bands, the lowest plasmon lies at 1.61 eV, where that polarisation's ε₁ rises through zero and ε₂, with the free electrons' part, is 0.59.", "Up to 8 eV, the mean ε₂ of the transitions between bands has a local peak of 5.5 at 5.7 eV. For light polarised in the direction in which the crystal conducts best, the ε₂ of the transitions between bands is already over 1 at 0.3 eV, the lowest energy that is looked at, so no onset is given. But it falls under 1 higher up. Counting only energies below 5 eV, it stays there longest from 0.89 eV, and that stretch ends at 4.14 eV. It stays under 1 from the plasmon up to 4.14 eV, which is a clear window of 2.53 eV.", "At 633 nm, by axis, ε is 1.5 + 0.13i at 29° from a, 1.6 + 0.22i along b and 4.3 + 0.05i at 42° from c. Depending on the polarisation, the reflectance runs from 1 to 12%, a contrast of 11 points.", "Between 0.5 and 5 eV, a small sphere of it in water absorbs with its most prominent peak at 1.19 eV, where its cross-section for each volume is 61 μm² per μm³ and ε is −3.5 + 0.95i for the polarisation that absorbs most. The sphere's plasmon needs ε₁ near −3.5 and a small ε₂.", "From 0.3 eV, the lowest energy that is looked at, to 1.65 eV the crystal is hyperbolic: ε₁ is negative for one polarisation and positive for another, and in both larger in size than ε₂. The loss matters least at 1.00 eV, where ε is −7.0 + 1.5i along b and 3.9 + 0.21i at 43° from c. Its upper end is set by the negative ε₁, and just beyond it ε is −0.23 + 0.26i at 29° from a.", "The remaining notes are on the crystal's structure and ground state.", "The ground state's Fermi level lies about 0.3 eV below a gap of about 1.7 eV, with 1 hole between them for every 11 atoms.", "By the formula's charges, there are holes on its Ag or its anions, which r²SCAN may spread too far. So the real crystal may have moments or a gap, as most other salts with such holes do in our calculations."]}, "run_times": {"this_property": ["r²SCAN single point with independent-particle optics (11 atoms, 288 k-points, 144-point k-mesh for the optics, 140 bands, k·p interpolation between the k-points): 63 s on 16 vCPUs (Intel Xeon)."]}}